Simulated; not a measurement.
{"material": "amorphous Sb₃₅As₂₉S₃₆", "nominal_atomic_percent": {"As": 29.0, "S": 36.0, "Sb": 35.0}, "how_its_cells_were_made": "A learned potential (a NEP) cooled 6 melts of about 100 atoms (starting temperature 1200 K) at 0.7 K/ps, under 0.3 GPa, and another, PET-MAD, annealed them. VASP, in r²SCAN+rVV10 without spin, then relaxed each glass's atoms and volume at 0 K. The melts were cooled under a load, which was chosen to bring six trial glasses near their measured densities. So fast a quench leaves more disorder than a real glass has, and the composition may really crystallise or unmix.", "cell": "Number 2 of 6. One cell's values scatter about the glass's.", "atoms_in_the_cell": {"As": 29, "S": 36, "Sb": 35}, "structure": {"method": "A learned potential's quench, last relaxed in r²SCAN+rVV10 by our DFT code.", "cubic_cell_side_angstrom": 14.048, "positions_angstrom": {"As": [[8.09, 4.98, 6.85], [11.03, 6.01, 12.64], [6.97, 8.39, 7.04], [9.1, 7.52, 12.4], [6.92, 8.42, 0.54], [13.52, 0.87, 12.91], [6.95, 3.02, 7.85], [11.12, 9.7, 10.75], [9.25, 5.86, 3.7], [0.85, 1.78, 11.08], [10.53, 5.52, 1.6], [6.48, 9.43, 12.38], [7.05, 6.95, 3.54], [4.15, 6.2, 0.77], [12.46, 7.93, 11.93], [4.67, 8.4, 1.66], [2.51, 3.07, 12.45], [5.8, 14.01, 5.25], [13.76, 5.68, 4.02], [7.7, 4.7, 0.7], [6.98, 6.39, 13.14], [8.21, 0.06, 4.82], [12.53, 6.75, 9.71], [10.71, 5.09, 10.32], [8.93, 6.82, 10.0], [6.25, 6.3, 5.81], [10.69, 8.2, 8.85], [4.03, 9.6, 12.08], [3.54, 10.14, 0.33]], "S": [[10.34, 12.6, 12.65], [1.34, 7.22, 13.13], [2.32, 12.7, 11.29], [6.95, 9.98, 5.39], [12.94, 10.59, 3.12], [11.26, 13.5, 4.79], [5.62, 11.92, 10.11], [0.86, 4.02, 13.81], [12.82, 10.51, 7.43], [9.21, 10.99, 2.56], [11.47, 4.66, 7.05], [13.97, 1.93, 7.74], [2.27, 0.0, 5.71], [2.13, 7.59, 9.77], [10.67, 1.45, 8.3], [1.66, 8.19, 2.98], [7.98, 3.94, 11.13], [2.4, 11.26, 8.04], [13.76, 10.9, 12.87], [12.95, 12.99, 10.09], [3.55, 10.81, 4.53], [6.54, 1.55, 1.93], [3.02, 1.53, 14.01], [8.16, 0.28, 10.73], [11.99, 13.35, 1.3], [5.65, 6.37, 9.29], [1.47, 8.39, 6.35], [9.89, 12.14, 8.07], [2.57, 3.72, 2.98], [13.6, 3.63, 10.73], [6.19, 12.18, 2.29], [7.19, 11.42, 13.19], [4.58, 1.29, 10.65], [2.78, 4.0, 8.98], [4.89, 8.97, 7.75], [9.59, 2.05, 13.71]], "Sb": [[1.1, 12.85, 13.42], [0.33, 4.29, 8.5], [12.27, 3.79, 2.89], [12.08, 13.34, 7.78], [2.17, 13.74, 8.2], [3.42, 6.31, 8.14], [10.57, 8.0, 4.66], [8.19, 13.6, 2.08], [5.72, 4.82, 2.47], [0.9, 10.76, 6.11], [4.85, 2.29, 6.38], [1.78, 4.34, 5.2], [8.47, 11.82, 11.14], [11.22, 2.79, 5.43], [8.57, 0.25, 8.12], [13.55, 10.61, 9.92], [4.79, 0.09, 2.76], [9.54, 11.63, 5.01], [13.2, 13.03, 3.34], [0.74, 1.94, 1.07], [11.32, 10.78, 1.23], [8.52, 3.48, 4.7], [10.5, 0.8, 11.75], [3.45, 6.98, 11.79], [1.66, 5.81, 1.68], [5.75, 4.01, 10.07], [4.68, 13.19, 11.93], [1.0, 9.25, 0.46], [5.02, 0.19, 8.46], [0.52, 1.76, 5.38], [12.05, 7.7, 2.2], [4.97, 11.17, 6.56], [3.38, 8.35, 4.68], [12.63, 6.65, 6.23], [7.27, 2.6, 13.13]]}}, "density": {"method": "The volume that VASP's r²SCAN+rVV10 gave after the learned potential's quench.", "known_error": "It was about 4% under the measured density in 32 chalcogenide glasses and films.", "g_per_cm3": 4.55}, "thermal_conductivity": {"method": "Calculated by the harmonic theory of Allen and Feldman, in r²SCAN+rVV10 without spin, by our plane-wave PAW DFT code. That relaxed the cell's atoms again at its volume, to 0.003 eV/Å, and found its force constants by perturbation theory, at 300 eV and Γ. They were interpolated to 4×4×4 wavevectors, with the long-ranged forces of the Born charges. A mode's diffusivity sums its couplings to the others by the heat flux, and we gave that sum's delta function a Gaussian's standard deviation of 0.47 meV, which is four spacings of the lower half of the modes. The modes have Bose–Einstein statistics, and the structure is frozen at every temperature. Anharmonicity, the long free paths of sound waves, any electrons' heat and a film's interfaces are left out.", "known_error": "It usually reads low, and it failed its check on changes. For about 35 chalcogenide glasses and films at room temperature, it gave a median of about 0.75 of the measured value, and 0.6 to 1.15 for eight in ten. Most bulk selenides read about 0.7, as did Ge₂Sb₂Te₅, the best-measured film, while one laboratory's films and two Te-rich glasses mostly read high. It followed the changes among bulk Ge–Ga–Se glasses, but among like tellurides it did worse than assuming none. Other temperatures are unchecked, and many such glasses soften or crystallise below 600 K.", "at_300_k_w_per_m_k": 0.161, "along_x_y_and_z_at_300_k_w_per_m_k": [0.157, 0.174, 0.154], "by_temperature_w_per_m_k": {"100 K": 0.138, "150 K": 0.15, "200 K": 0.156, "250 K": 0.159, "300 K": 0.161, "400 K": 0.163, "500 K": 0.164, "600 K": 0.165}}, "dielectric_response": {"method": "Perturbation theory in r²SCAN+rVV10 by our DFT code, on one shifted k-point, with the ions' part from the harmonic modes at Γ. One soft mode can dominate that part in a cell.", "known_error": "These weren't checked against measurements, and defect levels in a quenched cell's gap can inflate them. In 99 chalcogenide cells the electronic constant was a median 6% above that of a method in VASP, and the static one 9%. In this cell, the program warned that the k-points may be too few for this response.", "electronic_dielectric_constant": 12.6, "static_dielectric_constant": 26.5, "mean_born_charges_e": {"As": 0.01, "S": -2.34, "Sb": 2.39}}, "run_times": ["r²SCAN+rVV10 relaxation, perturbation theory with a field and Allen–Feldman sums in our DFT code (100 atoms): 748 s on 16 vCPUs (AMD EPYC)."]}